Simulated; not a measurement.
{"formula": "Zr6C4Sb", "space_group": "Cmcm", "property": "Mössbauer parameters", "of": {"nucleus": "121Sb"}, "method": {"name": "r²SCAN", "program": "dft", "known_error": "In our tests its isomer shifts missed 16 measured ones by 0.5 mm/s on average, and its quadrupole couplings missed 83 measured ones of various elements, three of them Sb's, by 10% in the median."}, "notes": ["The parameters are for atoms at rest. Velocities are for the γ ray of 37.13 keV. The coupling is eQVzz, for the ground level's tabulated quadrupole moment Q of −543 mb (Stone, IAEA, INDC(NDS)-0833, 2021).", "The isomer shift is against InSb, from the density at the nucleus by a straight line that is fitted to the measured shifts of 16 sites. In our tests that line put InSb itself at +0.47 mm/s, and not at zero. How well it ranks similar crystals hasn't been tested.", "Spin–orbit coupling is left out, which can move the gradients at and beside Sb. In our tests it moved some heavy elements' by next to nothing, and Bi's in Bi₂Se₃ by over half."], "values": {"sites": {"Sb": {"isomer_shift_mm_per_s": 1.74, "quadrupole_coupling_mm_per_s": 2.66, "Vzz_1e21_V_per_m2": -6.06, "asymmetry": 0.63, "Vzz_axis": "along a"}}}, "structure": {"cell": {"a": 3.461, "b": 11.256, "c": 17.82}, "sites": [["Zr", "4a", 0, 0, 0], ["Zr", "4c", 0, 0.1376, 0.25], ["Zr", "8f", 0, 0.2748, 0.5764], ["Zr", "8f", 0, 0.4643, 0.1458], ["C", "8f", 0, 0.0898, 0.1214], ["C", "8f", 0, 0.3604, 0.0389], ["Sb", "4c", 0, 0.8369, 0.25]], "relaxed_in": "r²SCAN", "starting_structure": "a calculated one from the Alexandria database"}, "ground_state": {"method": "r²SCAN", "program": "dft", "energy_above_hull_meV_per_atom": 10, "magnetic_order": "none"}, "notes_on_the_results": {"notes": ["By Löwdin's projections, Sb's valence shell holds 1.48 s and 3.78 p electrons, of which the p orbital along the axis of Vzz holds 1.25 electrons, and the two across it 1.27 each on average. These counts move charge from anions to cations, so they compare only between sites with like neighbours, and to about 0.03 electron. In our tests an imbalance of under 0.2 electron followed the gradient poorly. In a few test crystals an s electron was worth about −19 mm/s of shift, and a p electron +1."]}, "run_times": {"this_property": ["r²SCAN single point with electric field gradients, 2 runs (22 atoms): 20 s (300 k-points) and 22 s (588 k-points) on 16 vCPUs (AMD EPYC).", "r²SCAN single point (22 atoms, 300 k-points): 31 s on 16 vCPUs (AMD EPYC).", "Together these used 19 vCPU-minutes."]}}